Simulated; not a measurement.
{"formula": "Cs2KCd2Br7", "space_group": "I4/mmm", "property": "Bader charges", "method": {"name": "r²SCAN+rVV10, with Bader's analysis of the density", "program": "our DFT code", "known_error": "In our tests on over 100 crystals, our DFT code's and VASP's mean charges of an element differed by 0.01 e in the median, and by about 0.3 e at most, in perchlorates, where our DFT code's match a calculation with all the electrons."}, "notes": ["A Bader charge is not an oxidation state: in a salt it's usually smaller, and in an alloy it also counts how the atoms share the space.", "Our own script averages the atoms' charges, and gives any maximum of the density on a bond between two like atoms of a non-metal or metalloid to those atoms.", "The remaining notes are on the crystal's structure and ground state.", "The gap of a halide in r²SCAN+rVV10 is typically 25 to 35% too narrow, by our tests."], "structure": {"cell": {"a": 5.475, "c": 28.164}, "sites": [["Cs", "4e", 0, 0, 0.1784], ["K", "2a", 0, 0, 0], ["Cd", "4e", 0, 0, 0.4014], ["Br", "2b", 0, 0, 0.5], ["Br", "4e", 0, 0, 0.3056], ["Br", "8g", 0, 0.5, 0.0901]], "relaxed_in": "r²SCAN+rVV10", "starting_structure": "a calculated one from the Alexandria database"}, "values": {"mean_charges_e": {"Cs": 0.85, "K": 0.9, "Cd": 1.09, "Br": -0.68}, "mean_basin_volumes_Å3": {"Cs": 39.6, "K": 24.9, "Cd": 16.5, "Br": 39.2}}, "ground_state": {"method": "r²SCAN+rVV10", "program": "our DFT code", "energy_above_hull_meV_per_atom": 40, "magnetic_order": "none"}, "notes_on_the_results": {"notes": ["The basins leave out 3% of the cell, where the density is under 0.001 electrons per bohr³."]}, "run_times": {"this_property": ["Our DFT code, r²SCAN+rVV10 single point with Bader charges (12 atoms, 100 k-points): 31 s on 4 vCPUs (Intel Xeon)."]}}